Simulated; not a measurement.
{"fragment": "IrCl(CO)3", "formula": "IrC3O3Cl", "covered_by": "Ir*, 16 in the cell, or 15.6 a nm²", "face": "IrAl(110)", "about": "Part of a network of reactions for the thermal atomic layer deposition of IrAl on itself. The slab was cut from the crystal at rev-vdW-DF2's lattice (a = 3.006 Å), and is 6.5 Å thick, with its lowest 50% of atoms held and Al and Ir outermost. In rev-vdW-DF2 it had the lowest surface energy, by only 1 to 3%, of 8 endings of 5 low-index faces that aren't polar, each in its smallest cell, at chemical potentials midway between those of the film's equilibria with its two neighbouring solids. In rev-vdW-DF2's tests of this slab with Cl, CO and an adatom, a finer k-mesh than the energies' moved an energy of adsorption by up to 0.04 eV (2.2%), a wider cell (where the site was the same) by 0.02 eV (1.0%), and more held layers by 0.08 eV (4.1%), where the percentages are of those energies' mean size.", "method": "Plane-wave PAW DFT in our DFT code. rev-vdW-DF2 made the structures and vibrations, from starts that learned potentials proposed, and r²SCAN+rVV10, optB88-vdW and RPBE are single points on those structures. optB88-vdW is close kin to rev-vdW-DF2, so their agreement shows little. RPBE has no dispersion, so it binds large fragments too weakly, to the slab and to each other. A star marks what is adsorbed. Energies are electronic, with no zero-point energy unless they say so. PET-MAD ran with D3 dispersion. The slab is Al32Ir32, with its lowest 32 atoms held, in a cell of 1.02 nm² by 25 Å, with a dipole correction. Its k-mesh is 2×2 shifted for structures and 3×3 for energies, which are extrapolated from a Gaussian smearing of 0.2 eV. Each energy had a search for lower electronic states. rev-vdW-DF2's also tested for a magnet, and the other methods have spin only where it found one. In a bond or a structure the slab's atoms are marked (s) and the layer's (l), and z is from the slab's highest atom under the layer alone. Atoms count as bonded within 1.22 times the sum of their covalent radii plus 0.1 Å, and hollows of different stacking aren't told apart. Wavenumbers are with the slab held still, so by the reduced mass the stretch of a bond to one of its atoms is too low, by up to about half where that atom is much the lighter. The layer is held still too, so the stretch of a heavy atom's bond to one of its light atoms can be several times too low. The layer serves as the surface. Its atoms stay near their places in the lowest arrangement found in which all touch the slab, and none of the slab's moves by over about 1.8 Å. Each energy is taken against that layer alone. Whatever the equation names is added to the whole layer. Whether such a layer would form, or last at a process's temperature, isn't tested here.", "the_layer_alone_in_rev-vdW-DF2": {"copies_by_their_bonds": {"Ir to 1 Al and 2 Ir": 4, "Ir to 2 Al and 2 Ir": 4, "Ir to 2 Al and 1 Ir": 4, "Ir to 1 Al and 1 Ir": 4}, "contacts_of_bonding_length_between_copies": {"Ir–Ir": 44}}, "known_errors": ["Against 9 binding energies of H, O and small molecules on Ru, Rh and Ir, derived from measurements, the mean absolute error was 0.33 eV (29% of the mean size) in rev-vdW-DF2, 0.49 (43%) in r²SCAN+rVV10, 0.33 (29%) in optB88-vdW and 0.29 (25%) in RPBE. In rev-vdW-DF2, all of them were too strong. RPBE's error is mostly that of NH₃ and two alkanes, which it binds too weakly or not at all. In rev-vdW-DF2, 7 differences between them of over 0.2 eV (0.61 on average) were 25% off, and 100% had the right sign. So rev-vdW-DF2 missed our pass mark (0.2 eV and 25%, with differences under 50% off and 85% right in sign). Trends between faces are barely tested. No measured case had a halogen, a precursor or a large ligand, or was on Mo or a compound.", "In all 26 whole reactions that were checked against tabulated enthalpies (of metal halides, carbonyls and RuO₄), all four methods put the way from the gaseous precursor to the film too far uphill, by a mean 1.6 to 1.9 eV a molecule (47% to 57% of the mean size). Their spread doesn't show this error, and how it's shared among the steps is unknown.", "That check is of clean faces. Among spectators only two values were checked, water's binding among O on Ru and CO's barrier to burning among O on Rh (with 0.44 of a layer, against the measured 0.5), and the mean absolute error was 0.18 eV (20% of the mean size) in rev-vdW-DF2, 0.33 (37%) in r²SCAN+rVV10, 0.18 (21%) in optB88-vdW and 0.27 (30%) in RPBE. These are too few for a pass.", "A lower arrangement may exist. A fragment that is no step's reactant has seldom had such a start.", "Of 161 random states and tops on covered faces, a search twice as long from another seed found one lower by over 0.1 eV for 29 (18%), by 1.12 eV at most, and only a higher one for 25. It found one for 1 of the 2 that had none.", "In 14 random cases with no spin in the narrower cells, VASP's r²SCAN+rVV10 gave the saddles' heights over their two ends within 0.008 eV of this program's on average (1.0% of their mean size), and 0.04 eV at worst."], "search": "The learned potential PET-MAD relaxed 112 starts, and then 96 changes to the lowest. The starts brought the free molecule down onto the layer, and as that could bond its centre to the surface, 72 more were docked. Another learned potential relaxed the lowest again, with more starts. DFT relaxed 3 of the proposed structures.", "reaction": "IrCl(CO)3(g) → IrCl(CO)3*", "its_energy_eV": {"covered": {"rev-vdW-DF2": -4.09, "r²SCAN+rVV10": -4.65, "optB88-vdW": -3.97, "RPBE": -2.35, "range": "2.30 eV, 61% of their mean size (0.68 eV without RPBE)", "signs": "agree"}}, "in_rev-vdW-DF2": {"bonded": "Ir to 4 Ir; C to 1 Ir (×2); Cl to 1 Ir", "bonds_to_the_slab_Å": {"Ir1–Ir(l)": [2.64, 2.73, 2.73, 2.76], "C2–Ir(l)": [2.0], "C6–Ir(l)": [1.97], "Cl8–Ir(l)": [2.42]}, "own_bonds_Å": {"Ir1–C2": 2.09, "C2–O3": 1.18, "Ir1–C4": 1.87, "C4–O5": 1.15, "Ir1–C6": 2.12, "C6–O7": 1.18, "Ir1–Cl8": 2.54}, "bader_charge_e": -0.46, "bader_charges_e": {"Ir1": 0.47, "C2": 0.83, "O3": -1.07, "C4": 0.98, "O5": -1.08, "C6": 0.84, "O7": -1.06, "Cl8": -0.36}, "work_function_eV": {"the_layer_alone": 5.6, "with_it": 6.12}, "wavenumbers_cm-1": "49 55 62 72 90 95 106 139 154 208 214 248 349 404 413 440 455 482 488 506 530 1813 1842 2018", "structure_Å": "Ir1 0.00 0.00 4.11; C2 1.58 1.36 4.26; O3 2.31 1.75 5.11; C4 0.89 -1.15 5.28; O5 1.47 -1.90 5.94; C6 -1.73 -1.21 4.30; O7 -2.34 -1.62 5.22; Cl8 -1.51 1.93 4.79; Ir(l) -1.70 -1.19 2.34; Ir(l) 0.98 -1.03 1.88; Ir(l) 1.20 1.67 2.32; Ir(l) -1.46 1.59 2.40"}, "notes": ["So that value says nothing of the layer's effect, and isn't given."], "doubts": ["Some of these results are doubtful; see the notes after them."], "notes_on_the_results": {"doubts": ["On PET-MAD 63 of 112 starts of IrCl(CO)3* broke up, so it may split as it lands. Its state is only the lowest that stayed whole."]}, "run_times": ["a search for a fragment's layers with the learned potential PET-MAD (84 atoms): 1,103 s on 16 vCPUs (AMD EPYC).", "anneals by molecular dynamics, and relaxations with a learned potential, and not DFT (80 atoms): 140 s on one shared H100.", "relaxations with a learned potential, and not DFT, 2 runs (80 to 88 atoms): 1 to 50 s each on one shared H100.", "rev-vdW-DF2 relaxation of a slab in our DFT code, 6 runs (80 to 88 atoms): 106 to 382 s each on 16 vCPUs (AMD EPYC, Intel Xeon).", "rev-vdW-DF2 single point on a slab in our DFT code, with a search for lower electronic states, 4 runs (80 to 88 atoms): 41 to 621 s each on 16 vCPUs (AMD EPYC, Intel Xeon).", "a search for a fragment's poses with the learned potential PET-MAD (88 atoms): 1,267 s on 16 vCPUs (Intel Xeon).", "r²SCAN+rVV10 single point on a slab in our DFT code, with a search for lower electronic states, 2 runs (80 to 88 atoms): 112 to 132 s each on 16 vCPUs (AMD EPYC).", "optB88-vdW single point on a slab in our DFT code, with a search for lower electronic states, 2 runs (80 to 88 atoms): 52 to 170 s each on 16 vCPUs (AMD EPYC, Intel Xeon).", "RPBE single point on a slab in our DFT code, with a search for lower electronic states, 2 runs (80 to 88 atoms): 39 to 116 s each on 16 vCPUs (AMD EPYC, Intel Xeon).", "rev-vdW-DF2 force constants of an adsorbate by finite differences in our DFT code, 2 runs (88 atoms): 316 to 763 s each on 16 vCPUs (AMD EPYC, Intel Xeon)."]}